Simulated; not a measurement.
{"series": "Knocking atoms off bare Si(100), with buckled dimers (p(2×2)), then modified (added HCl: 6 in the cell, or 5.1 per nm²), along the normal", "what_changes": "the kicked atoms", "about": "These values are gathered from the members' own records, and the series may have further members that aren't given here. A pair of members is compared in the methods that have both. The methods disagree on it if two put it in opposite orders, each by more than any stated margin, and it's otherwise too close to tell if one is within that margin. Signs are counted likewise. A percentage is null where the mean size is within the margin. Agreement between methods doesn't show that they're right.", "quantities": [{"quantity": "the least kick that takes it off, in eV", "methods_and_checks": ["Molecular dynamics in r²SCAN in VASP, on few k-points, with each threshold found to within 3%. Where surfaces are compared, each has one site, chosen for its few bonds to the host, and beside a foreign atom if any is. It needn't be the easiest site. A group's atoms all get the same velocity, and the threshold for a recoil of just one of them could be quite different. A sample was searched again in other functionals. Three thresholds in r²SCAN were checked against electron-beam damage. A threshold's largest part is the energy to free an atom, which was checked by 24 elements' cohesive energies, without zero-point or spin–orbit terms. In r²SCAN those are a mean of 0.36 eV (6%) off, and the differences between elements 0.51 eV (25%), of which 94% have the right sign. The three thresholds meet the marks that were set beforehand, but those differences miss theirs, of 20%, so a comparison between elemental solids is rough."], "members": [{"member": "Cl from atom 80, with 1 bond to Si", "note": "Its own record lists doubts.", "r²SCAN": 5.1}, {"member": "H from atom 81, with 1 bond to Si", "r²SCAN": 3.83}, {"member": "SiHCl from atom 67, with 2 bonds to Si", "r²SCAN": 5.89}]}, {"quantity": "the frozen removal energy, in eV", "methods_and_checks": ["In VASP, on few k-points. The energy to take the kicked atoms far away with every atom frozen, theirs and the slab's, as single points on the r²SCAN structure. The slab and the free atoms are each neutral, and each the lowest that a few starting spins led to. The other methods start from r²SCAN's electronic states, and only rVV10 has long-range dispersion. Nothing relaxes, so it's more than a desorption energy. It can't be measured."], "members": [{"member": "Cl from atom 80, with 1 bond to Si", "note": "Its own record lists doubts.", "r²SCAN": 4.19, "r²SCAN+rVV10": 4.3, "PBEsol": 4.47, "RPBE": 3.93, "HSE06": 4.2}, {"member": "H from atom 81, with 1 bond to Si", "r²SCAN": 3.6, "r²SCAN+rVV10": 3.61, "PBEsol": 3.63, "RPBE": 3.43, "HSE06": 3.59}, {"member": "SiHCl from atom 67, with 2 bonds to Si", "r²SCAN": 4.34, "r²SCAN+rVV10": 4.63, "PBEsol": 4.3, "RPBE": 3.49, "HSE06": 4.27}], "agreement": {"margin": 0.1, "all methods": {"on_each_member's_sign": {"agree": 3, "disagree": 0}, "on_each_pair's_order": {"agree": 1, "disagree": 1, "too_close_to_tell": 1}}, "r²SCAN+rVV10 against r²SCAN": {"on_each_member's_sign": {"agree": 3, "disagree": 0}, "on_each_pair's_order": {"agree": 3, "disagree": 0}, "mean_difference": 0.137, "mean_absolute_difference_as_percent_of_the_mean_size": 3.4, "mean_absolute_difference_in_changes_between_members_as_percent_of_their_mean_size": 37.8}, "PBEsol against r²SCAN": {"on_each_member's_sign": {"agree": 3, "disagree": 0}, "on_each_pair's_order": {"agree": 2, "disagree": 1}, "mean_difference": 0.09, "mean_absolute_difference_as_percent_of_the_mean_size": 2.9, "mean_absolute_difference_in_changes_between_members_as_percent_of_their_mean_size": 43.2}, "RPBE against r²SCAN": {"on_each_member's_sign": {"agree": 3, "disagree": 0}, "on_each_pair's_order": {"agree": 1, "disagree": 1, "too_close_to_tell": 1}, "mean_difference": -0.427, "mean_absolute_difference_as_percent_of_the_mean_size": 10.6, "mean_absolute_difference_in_changes_between_members_as_percent_of_their_mean_size": 91.9}, "HSE06 against r²SCAN": {"on_each_member's_sign": {"agree": 3, "disagree": 0}, "on_each_pair's_order": {"agree": 2, "disagree": 0, "too_close_to_tell": 1}, "mean_difference": -0.0233, "mean_absolute_difference_as_percent_of_the_mean_size": 0.7, "mean_absolute_difference_in_changes_between_members_as_percent_of_their_mean_size": 10.8}}}]}